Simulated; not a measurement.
{"film": "amorphous In–Ga oxide (In:Ga = 1:5)", "defect": "one added H", "series": "Added H atoms in amorphous In–Ga oxide (In:Ga = 1:5), from site to site", "method": "Plane-wave PAW DFT in our DFT code, at the one k-point (¼, ¼, ¼) and at the film's own fixed lattice. r²SCAN found the structures, with the middle of a smooth cutoff at 330 eV in the searches and then at 540 eV. HSE06, DD-PBE0 and HISS are single points at those structures, at 510 eV. DD-PBE0 has 1/ε∞ = 0.298 of exact exchange, by the film's calculated ε∞, and HISS is a double range-separated hybrid. An even number of electrons was relaxed without spin, and then tested for a lower magnetic state in r²SCAN, but in the hybrids only at saddles with a narrow gap. \"HSE06, relaxed\" is no single point, but has each structure converged again in HSE06. At each charge DFT relaxed starting structures about the site, and for a full shell that stayed there a learned potential proposed more. The lowest form at the site was taken, which needn't be the lowest in the cell. Where hops were searched, it then settled, step by step, into any lower minimum that it reaches with its electrons kept, either over less than 0.2 eV or, if that minimum is no hop away, by a way no higher than its lowest hop. Values are for the settled form unless they say otherwise. H was searched throughout one sphere, of radius 3.5 Å about an O, so its forms lie at different places. At +1 it's a hydroxyl. At −1 it was searched as H⁻ on metal, and separately as a hydroxyl beside two electrons that metals trap within 4.2 Å of the H, and a level takes the lower of those in each method unless it says otherwise. That second search mostly began by drawing two metals together as the O between them made way. It had no learned potential, hops or settling, so how fast its form arises is unknown, and charge 0 wasn't started from it. A hop moves an O or H by over 1.5 Å to another site, or changes what an H is bonded to. It keeps any trapped electrons at every minimum and saddle on its way, and in r²SCAN has a barrier back of at least 0.15 eV. Its barrier is r²SCAN's highest saddle over the start, with no zero-point energy or correction for images. Where it has several, those within 0.1 eV of that one were tested too, and some lower ones, as where its prefactor is large. Its rate adds the waiting time over any of them that lengthens the wait by a quarter or more in some method. An untested one may still be the slowest. A rate is along that one way, and counts no time in any minimum but the start. A hop's end may fall further. A single hop may be undone, so these aren't the activation energies of diffusion. Climbing-image nudged elastic bands (NEBs) ran towards the likeliest neighbouring minima. A saddle was sought at each hump, and any that converged was relaxed down both sides, until saddles, or NEBs with no hump, joined the two ends, or a few rounds had run. The lowest hops found are given, with each sort of end in turn. Rates are from harmonic transition-state theory with quantum modes and no thermal expansion, times Skodje and Truhlar's tunnelling factor for a parabolic barrier. A prefactor is one saddle's rate divided by exp(−barrier/kT), so it includes the zero-point energy, which the barrier leaves out. Every method's rate has r²SCAN's prefactor, in which any other mode within 15 cm⁻¹ of zero counts as 15. The modes are the whole cell's, at the lower cutoff. Structures and charges are r²SCAN's. In, Ga and Zn count as bonded to O within 2.65, 2.35 and 2.5 Å, and to H within 2.45, 2.2 and 2.25. A bond to O is broken or made if it passes that by 0.15 Å on both sides. Coordinates are in Å from the O, the vacant site, the H or the middle of two H.", "film's_making": "The film is modelled by 8 cubic, periodic and stoichiometric cells of 180 atoms, with no surface and no hydrogen of their own. A learned potential cooled each from a melt, at 10 K/ps from 1,900 to 700 K, at no pressure. r²SCAN relaxed the cells to zero pressure, though a cube keeps a shear stress of about 1 GPa, and aged them: it put a vacancy (neutral, and +2) or a proton at each O, or a hydride beside each metal atom, relaxed, undid that and relaxed again, and kept any form that was over 0.04 eV lower with no O–O or metal–metal bond. A wider search can still find lower ones. A sputtered or ALD film isn't made so, and its structure may differ.", "known_errors": "At 34 sites r²SCAN's search was repeated with twice the effort and another seed. Of their 50 lowest barriers, 37 stayed within 0.05 eV. The rest moved by a median of 24%, and three several-fold, mostly as the defect began in another form. At the full cutoff and with opposite finite differences, 12 hops' r²SCAN prefactors moved by 0.08 of a decade (root mean square; 20%), but the harmonic approximation itself wasn't tested. Converged again in cells eight times as large, in r²SCAN at the lower cutoff, 61 barriers moved by 0.10 eV (root mean square; 12% of their mean), and most where the defect rearranges the film widely. Nine more had saddles whose filled level lay over r²SCAN's conduction edge or within 0.3 eV of it, and at least four of those ionised. Even with their electrons kept at the defect, the nine fell by 25% on average (17% in HSE06 at those structures), and two by over 75%. At the same structures, 31 r²SCAN barriers differed in VASP by 0.05 eV (root mean square; 6%). Against the RPA at the same structures, 36 barriers of defects with H were on average 12% lower in r²SCAN, and 7 to 8% in HSE06 and DD-PBE0, while HISS's scattered by 12%. For 24 of bare vacancies, the root mean square difference was 5% in HSE06 and DD-PBE0, 10% in r²SCAN and 14% in HISS. ", "lab_check": "We found no measurement of single hops in a film, or of H⁻'s, so only H⁺'s long-range diffusion was tested. For H⁺ in crystalline In₂O₃, HSE06's diffusivity at 450 °C was 6 times the measured one, within our bar of 30 times, but its activation energy was 44% (0.21 eV) too high, which misses our bar of 25%. In amorphous InGaZnO₄, HSE06's diffusivity (a geometric mean of eight cells) was off from four measured ones by a factor of 12 (from the logarithms' root mean square), within the bar of 30, being about 12 times too low at 100 °C and 19 times too high at 400. Its activation energy was 54% (0.44 eV) over the slope through those four, which misses the bar of 25%, and the other methods' were 46 to 68% over. The search was widened after the first comparison, in which HSE06 had a factor of 14 and 61%. The four are from one study, by way of a later paper's figure, of films rich in H whose ratio we took to be 1:1:1, and don't lie on one line: deuterium's slope up to 200 °C is 0.89 eV, and H's from 300 °C is 1.29. In crystalline ZnO, where we set no bar as measured slopes disagree, HSE06's diffusivity at 300 °C was about 85 times two measured ones, which traps may lower. Models of films' anneals and transistors' drift that were built on like calculations have missed their tests against measurements.", "cell": {"atoms": "In12 Ga60 O108", "side_Å": 13.13, "film's_density_g/cm³": 5.5}, "site": "cell 6, site 127, an O that was chosen at random, apart from its cell's others", "charges": [{"charge": "+1", "start": {"hydrogen_is": "a hydroxyl", "hydrogen": [{"nearest_O_Å": 1.04, "next_O_Å": 1.42, "between_those_O_Å": 2.45, "nearest_O's_metals": "Ga at 1.87 Å (5 O), In at 2.19 Å (6 O)", "Bader_charge_e": 0.63}]}, "search": "19 relaxations at neighbouring places, 32 NEBs and 38 saddles", "hops": [{"hop": "the proton moves to another O", "saddles_on_the_way": 1, "H_moves_Å": [1.78], "film's_change": {"furthest_move": "Ga by 1.02 Å", "move_over_0.5_Å": "1 Ga", "bonds_broken": "1 Ga–O", "bonds_made": "1 Ga–O"}, "saddle": {"its_unstable_mode_moves_most": "H", "hydrogen": [{"nearest_O_Å": 0.982, "next_O_Å": 1.82, "between_those_O_Å": 2.57, "nearest_O's_metals": "Ga at 1.85 Å (4 O), Ga at 1.90 Å (4 O)", "Bader_charge_e": 0.62}], "atoms_within_3.5_Å_of_the_moving_H_xyz": "H 0.00 0.00 0.00; O 0.69 0.69 -0.09; O -0.92 -0.93 -1.27; O -0.82 -0.60 1.91; Ga 0.03 1.57 -1.57; Ga 2.31 -0.33 -0.02; In -1.80 -1.89 0.44; O 2.22 -0.18 1.80; O -1.66 2.06 -1.36; O 2.17 -2.05 -0.72; O -3.03 0.00 0.54; Ga 0.78 -0.95 2.82; Ga -2.28 0.48 2.15; O 1.37 1.02 -2.71; Ga -2.93 0.73 -1.14; Ga -0.34 -2.48 -2.09; Ga 2.03 1.63 2.33; O -0.58 -3.42 -0.43", "imaginary_wavenumber_cm⁻¹": 406}, "end": {"hydrogen_is": "a hydroxyl", "hydrogen": [{"nearest_O_Å": 0.988, "next_O_Å": 1.74, "between_those_O_Å": 2.71, "nearest_O's_metals": "Ga at 1.87 Å (4 O), Ga at 1.89 Å (4 O)", "Bader_charge_e": 0.62}]}, "end_over_the_start_eV": {"r²SCAN": -0.59, "HSE06": -0.5, "DD-PBE0": -0.47, "HISS": -0.39, "HSE06, relaxed": -0.51}, "barrier_eV": {"r²SCAN": 0.26, "HSE06": 0.33, "DD-PBE0": 0.36, "HISS": 0.45, "HSE06, relaxed": 0.33}, "barrier's_range_across_methods": {"eV": 0.19, "percent_of_their_mean": 53}, "repeats": [{"method": "Exact exchange with RPA correlation in our DFT code, on r²SCAN's orbitals, with a screening cutoff of 200 eV and at the same k-point and structures. The program warns of so coarse a mesh, but in one InGaZnO₄ cell a 2×2×2 one moved a level and two barriers by under 0.01 eV (about 1% of a barrier).", "barrier_eV": 0.25}], "zero-point_change_eV": -0.04, "rates": {"100 °C": {"prefactor_THz": 34.0, "log10_of_the_rate_per_second": {"r²SCAN": 10.0, "HSE06": 9.1, "DD-PBE0": 8.6, "HISS": 7.5, "HSE06, relaxed": 9.0}, "range_in_decades": 2.5, "H's_rate_over_D's": 1.0}, "250 °C": {"prefactor_THz": 35.0, "log10_of_the_rate_per_second": {"r²SCAN": 11.0, "HSE06": 10.4, "DD-PBE0": 10.0, "HISS": 9.2, "HSE06, relaxed": 10.3}, "range_in_decades": 1.8, "H's_rate_over_D's": 1.0}, "400 °C": {"prefactor_THz": 38.0, "log10_of_the_rate_per_second": {"r²SCAN": 11.6, "HSE06": 11.1, "DD-PBE0": 10.9, "HISS": 10.2, "HSE06, relaxed": 11.1}, "range_in_decades": 1.4, "H's_rate_over_D's": 1.1}}}, {"hop": "the proton moves to another O", "saddles_on_the_way": 3, "at_the_highest": "H turns on its O", "H_moves_Å": [2.4], "film's_change": {"furthest_move": "Ga by 0.95 Å", "move_over_0.5_Å": "1 Ga and 1 In", "bonds_broken": "1 In–O and 1 Ga–O", "bonds_made": "2 In–O and 1 Ga–O"}, "saddle": {"its_unstable_mode_moves_most": "H", "hydrogen": [{"nearest_O_Å": 0.958, "next_O_Å": 2.53, "between_those_O_Å": 2.84, "nearest_O's_metals": "Ga at 1.85 Å (5 O), In at 2.21 Å (6 O)", "Bader_charge_e": 0.56}], "atoms_within_3.5_Å_of_the_moving_H_xyz": "H 0.00 0.00 0.00; O 0.06 -0.77 0.56; Ga 0.87 2.13 0.62; Ga 0.36 -2.37 -0.32; O -2.46 -0.12 -0.58; O -0.49 1.19 -2.23; O 1.99 1.46 -0.75; O 0.92 -1.20 -2.10; Ga -2.22 1.16 0.73; O -0.89 2.44 0.45; O 1.44 1.15 1.96; In -1.22 -0.79 -2.35; In -0.95 -1.52 2.37; In 1.52 0.77 -2.67; O -2.13 0.38 2.37; O -1.16 -2.67 -1.36; O 0.05 -3.12 1.38; Ga 2.92 0.09 1.83", "imaginary_wavenumber_cm⁻¹": 204}, "end": {"hydrogen_is": "a hydroxyl", "hydrogen": [{"nearest_O_Å": 1.044, "next_O_Å": 1.44, "between_those_O_Å": 2.47, "nearest_O's_metals": "Ga at 1.90 Å (4 O), Ga at 1.92 Å (4 O)", "Bader_charge_e": 0.62}]}, "end_over_the_start_eV": {"r²SCAN": 0.53, "HSE06": 0.62, "DD-PBE0": 0.68, "HISS": 0.81, "HSE06, relaxed": 0.63}, "barrier_eV": {"r²SCAN": 0.77, "HSE06": 0.81, "DD-PBE0": 0.81, "HISS": 0.81, "HSE06, relaxed": 0.82}, "barrier's_range_across_methods": {"eV": 0.05, "percent_of_their_mean": 6}, "zero-point_change_eV": -0.01, "rates": {"100 °C": {"prefactor_THz": 8.7, "log10_of_the_rate_per_second": {"r²SCAN": 2.6, "HSE06": 2.0, "DD-PBE0": 1.9, "HISS": 1.9, "HSE06, relaxed": 1.9}, "range_in_decades": 0.6, "H's_rate_over_D's": 0.9}, "250 °C": {"prefactor_THz": 11.0, "log10_of_the_rate_per_second": {"r²SCAN": 5.6, "HSE06": 5.2, "DD-PBE0": 5.2, "HISS": 5.2, "HSE06, relaxed": 5.2}, "range_in_decades": 0.5, "H's_rate_over_D's": 0.9}, "400 °C": {"prefactor_THz": 14.0, "log10_of_the_rate_per_second": {"r²SCAN": 7.4, "HSE06": 7.1, "DD-PBE0": 7.0, "HISS": 7.1, "HSE06, relaxed": 7.0}, "range_in_decades": 0.4, "H's_rate_over_D's": 0.9}}, "notes": ["In HISS there is little or no barrier back, so the end wouldn't last."]}, {"hop": "the proton moves to another O", "saddles_on_the_way": 2, "H_moves_Å": [3.52], "film's_change": {"furthest_move": "Ga by 0.93 Å", "move_over_0.5_Å": "2 Ga and 2 O", "bonds_broken": "3 Ga–O", "bonds_made": "3 Ga–O"}, "saddle": {"its_unstable_mode_moves_most": "H", "hydrogen": [{"nearest_O_Å": 1.21, "next_O_Å": 1.21, "between_those_O_Å": 2.36, "nearest_O's_metals": "Ga at 1.80 Å (4 O), In at 2.10 Å (7 O)", "Bader_charge_e": 0.6}], "atoms_within_3.5_Å_of_the_moving_H_xyz": "H 0.00 0.00 0.00; O -0.24 -0.69 -0.97; O 0.54 0.91 0.58; Ga 2.17 0.15 0.31; In -0.12 1.19 -1.90; O -1.62 1.92 -0.40; In 0.09 0.45 2.62; O 1.57 -1.03 1.88; O -1.90 -0.14 1.88; Ga -1.62 -1.78 -1.33; Ga -2.67 0.61 0.37; O 2.12 0.79 -1.64; O -3.08 -0.93 -0.58; O 3.07 -1.32 -0.45; Ga -1.17 3.09 0.96", "imaginary_wavenumber_cm⁻¹": 762}, "end": {"hydrogen_is": "a hydroxyl", "hydrogen": [{"nearest_O_Å": 0.983, "next_O_Å": 1.82, "between_those_O_Å": 2.76, "nearest_O's_metals": "Ga at 1.85 Å (4 O), In at 2.15 Å (6 O)", "Bader_charge_e": 0.62}]}, "end_over_the_start_eV": {"r²SCAN": 0.36, "HSE06": 0.46, "DD-PBE0": 0.51, "HISS": 0.62, "HSE06, relaxed": 0.46}, "barrier_eV": {"r²SCAN": 1.41, "HSE06": 1.48, "DD-PBE0": 1.53, "HISS": 1.67, "HSE06, relaxed": 1.48}, "barrier's_range_across_methods": {"eV": 0.27, "percent_of_their_mean": 18}, "zero-point_change_eV": -0.11, "rates": {"100 °C": {"prefactor_THz": 860.0, "log10_of_the_rate_per_second": {"r²SCAN": -4.1, "HSE06": -5.1, "DD-PBE0": -5.7, "HISS": -7.7, "HSE06, relaxed": -5.1}, "range_in_decades": 3.6, "H's_rate_over_D's": 2.9}, "250 °C": {"prefactor_THz": 370.0, "log10_of_the_rate_per_second": {"r²SCAN": 1.0, "HSE06": 0.3, "DD-PBE0": -0.2, "HISS": -1.6, "HSE06, relaxed": 0.3}, "range_in_decades": 2.6, "H's_rate_over_D's": 2.1}, "400 °C": {"prefactor_THz": 250.0, "log10_of_the_rate_per_second": {"r²SCAN": 3.9, "HSE06": 3.3, "DD-PBE0": 2.9, "HISS": 1.9, "HSE06, relaxed": 3.3}, "range_in_decades": 2.0, "H's_rate_over_D's": 1.8}}}]}, {"charge": "−1", "start": {"hydrogen_is": "H on metal", "hydrogen": [{"nearest_O_Å": 2.342, "its_metals": "In at 1.72 Å (5 O)", "Bader_charge_e": -0.35}]}, "search": "22 relaxations at neighbouring places, 13 NEBs and 17 saddles", "ionising": "It can give electrons to the conduction band, as it becomes a hydroxyl. In r²SCAN the lowest such way found has its top 0.62 eV over the start. That is only an upper bound, and has no rate, since the band lies well over its true edge at this k-point. That way is lower than any hop that was found at this charge, so in r²SCAN it would probably ionise first.", "hops": [{"hop": "H moves among the metals", "saddles_on_the_way": 1, "H_moves_Å": [3.45], "film's_change": {"furthest_move": "O by 1.24 Å", "move_over_0.5_Å": "2 O", "bonds_broken": "2 Ga–O", "bonds_made": "1 In–O and 1 Ga–O"}, "saddle": {"its_unstable_mode_moves_most": "H", "hydrogen": [{"nearest_O_Å": 2.259, "its_metals": "Ga at 1.68 Å (4 O), In at 2.20 Å (5 O)", "Bader_charge_e": -0.47}], "atoms_within_3.5_Å_of_the_moving_H_xyz": "H 0.00 0.00 0.00; Ga 1.44 0.39 -0.77; In 0.36 1.37 1.69; O 1.98 -0.02 1.09; O -1.78 1.01 1.13; O 0.37 0.22 -2.37; O 1.26 2.28 -0.66; Ga -1.16 -0.78 -2.32; Ga 1.90 -1.95 0.94; Ga -2.40 1.58 -0.49; O -2.64 0.05 -1.50; O -1.23 -2.38 -1.44; O 0.43 -2.51 1.89; O 2.01 -2.49 -0.79; O -1.33 2.89 -1.21; O 3.13 -0.04 -1.48; O -0.11 0.19 3.47", "imaginary_wavenumber_cm⁻¹": 117}, "end": {"hydrogen_is": "H on metal", "hydrogen": [{"nearest_O_Å": 2.293, "its_metals": "Ga at 1.71 Å (4 O), Ga at 1.78 Å (4 O)", "Bader_charge_e": -0.47}]}, "end_over_the_start_eV": {"r²SCAN": 0.26, "HSE06": 0.32, "DD-PBE0": 0.33, "HISS": 0.36, "HSE06, relaxed": 0.32}, "barrier_eV": {"r²SCAN": 0.75, "HSE06": 0.8, "DD-PBE0": 0.81, "HISS": 0.86, "HSE06, relaxed": 0.8}, "barrier's_range_across_methods": {"eV": 0.11, "percent_of_their_mean": 14}, "repeats": [{"method": "Exact exchange with RPA correlation in our DFT code, on r²SCAN's orbitals, with a screening cutoff of 200 eV and at the same k-point and structures. The program warns of so coarse a mesh, but in one InGaZnO₄ cell a 2×2×2 one moved a level and two barriers by under 0.01 eV (about 1% of a barrier).", "barrier_eV": 0.81}], "zero-point_change_eV": -0.02, "rates": {"100 °C": {"prefactor_THz": 3.6, "log10_of_the_rate_per_second": {"r²SCAN": 2.5, "HSE06": 1.8, "DD-PBE0": 1.6, "HISS": 1.0, "HSE06, relaxed": 1.7}, "range_in_decades": 1.5, "H's_rate_over_D's": 1.1}, "250 °C": {"prefactor_THz": 3.4, "log10_of_the_rate_per_second": {"r²SCAN": 5.3, "HSE06": 4.9, "DD-PBE0": 4.7, "HISS": 4.3, "HSE06, relaxed": 4.8}, "range_in_decades": 1.1, "H's_rate_over_D's": 1.1}, "400 °C": {"prefactor_THz": 3.2, "log10_of_the_rate_per_second": {"r²SCAN": 6.9, "HSE06": 6.5, "DD-PBE0": 6.5, "HISS": 6.1, "HSE06, relaxed": 6.5}, "range_in_decades": 0.8, "H's_rate_over_D's": 1.1}}}, {"hop": "H moves among the metals", "saddles_on_the_way": 1, "H_moves_Å": [2.74], "film's_change": {"furthest_move": "In by 1.01 Å", "move_over_0.5_Å": "1 In and 3 O", "bonds_broken": "2 In–O and 2 Ga–O", "bonds_made": "2 In–O and 2 Ga–O"}, "saddle": {"its_unstable_mode_moves_most": "In", "hydrogen": [{"nearest_O_Å": 2.3, "its_metals": "Ga at 1.80 Å (4 O), In at 1.84 Å (5 O), Ga at 2.20 Å (4 O)", "Bader_charge_e": -0.44}], "atoms_within_3.5_Å_of_the_moving_H_xyz": "H 0.00 0.00 0.00; Ga -0.24 -0.64 1.67; In 1.57 -0.51 -0.80; Ga 0.59 2.09 0.32; O -0.41 1.93 -1.19; O -0.13 1.29 1.91; O -0.49 -0.89 -2.09; O 1.32 -1.63 1.09; O -1.69 -1.48 0.81; O 2.21 1.25 0.15; Ga -1.74 -1.69 -1.01", "imaginary_wavenumber_cm⁻¹": 49}, "end": {"hydrogen_is": "H on metal", "hydrogen": [{"nearest_O_Å": 2.183, "its_metals": "Ga at 1.63 Å (4 O), In at 2.09 Å (5 O)", "Bader_charge_e": -0.47}]}, "end_over_the_start_eV": {"r²SCAN": 0.72, "HSE06": 0.71, "DD-PBE0": 0.7, "HISS": 0.69, "HSE06, relaxed": 0.71}, "barrier_eV": {"r²SCAN": 0.9, "HSE06": 0.95, "DD-PBE0": 0.99, "HISS": 1.11, "HSE06, relaxed": 0.94}, "barrier's_range_across_methods": {"eV": 0.21, "percent_of_their_mean": 22}, "zero-point_change_eV": -0.02, "rates": {"100 °C": {"prefactor_THz": 19.0, "log10_of_the_rate_per_second": {"r²SCAN": 1.1, "HSE06": 0.5, "DD-PBE0": -0.2, "HISS": -1.7, "HSE06, relaxed": 0.5}, "range_in_decades": 2.9, "H's_rate_over_D's": 0.8}, "250 °C": {"prefactor_THz": 19.0, "log10_of_the_rate_per_second": {"r²SCAN": 4.6, "HSE06": 4.2, "DD-PBE0": 3.7, "HISS": 2.6, "HSE06, relaxed": 4.2}, "range_in_decades": 2.1, "H's_rate_over_D's": 0.9}, "400 °C": {"prefactor_THz": 19.0, "log10_of_the_rate_per_second": {"r²SCAN": 6.6, "HSE06": 6.2, "DD-PBE0": 5.8, "HISS": 5.0, "HSE06, relaxed": 6.2}, "range_in_decades": 1.6, "H's_rate_over_D's": 0.9}}}]}], "note_on_the_runs": "A run of rough relaxations has up to four, with the time of all and the steps of the longest.", "run_times": ["rough r²SCAN relaxations of a search, in our DFT code, 11 runs (181 atoms): 192 to 2,934 s each on 4 vCPUs (AMD EPYC, Intel Xeon).", "rough r²SCAN bands, with their saddles and descents, in our DFT code, 45 runs (181 atoms): 301 to 12,707 s each on 4 vCPUs (AMD EPYC, Intel Xeon).", "r²SCAN saddle search and single point, in our DFT code, 6 runs (181 atoms): 274 to 593 s each on 8 vCPUs (AMD EPYC, Intel Xeon).", "single points in HSE06, DD-PBE0, HISS, with the search for lower states, in our DFT code, 10 runs (181 atoms): 39 to 62 s each on one H100.", "HSE06 saddle search and single point, in our DFT code, 5 runs (181 atoms): 26 to 46 s each on one H100.", "r²SCAN relaxation and single point, in our DFT code, 5 runs (181 atoms): 213 to 999 s each on 8 vCPUs (AMD EPYC, Intel Xeon).", "HSE06 relaxation and single point, in our DFT code, 5 runs (181 atoms): 22 to 28 s each on one H100.", "the whole cell's rough r²SCAN force constants, by finite differences, in our DFT code, 7 runs (181 atoms): 197 to 242 s each on one H100.", "single point with r²SCAN, then the RPA, in our DFT code, 4 runs (181 atoms): 100 to 108 s each on one H100."]}